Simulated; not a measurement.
{"title": "the dangling bond of (*Ge)₃Ge• taking Cl from CCl₄, on Ge(111), with one H on each top Ge atom", "sort": "a dangling bond's halogenation", "process": "chemical etching, by neutral molecules or atoms in a vacuum, with no ions, light or solvent", "equation": "(*Ge)₃Ge• + CCl₄(g) → (*Ge)₃GeCl + CCl₃(g)", "notation": "A star marks an atom that is bound to the rest of the solid, a dot a dangling bond, and (g) one molecule or atom in the gas.", "surface": "Ge(111), with one H on each top Ge atom. On the reacting Ge atom, H was taken off, which leaves a dangling bond.", "molecules": ["CCl₄, carbon tetrachloride"], "series": [{"series": "A dangling bond takes a halogen from a molecule (the surface: Ge(111), with one H on each top Ge atom; the site: 1; the atom's end groups: none; the atom's bonds to the solid: 3)", "what_changes": "the etchant", "here": "CCl₄"}, {"series": "A dangling bond takes a halogen from a molecule (the etchant: CCl₄; the atom's end groups: none; the atom's bonds to the solid: 3)", "what_changes": "the surface and its site", "here": "Ge(111), with one H on each top Ge atom; site 1; (*Ge)₃Ge"}], "method": {"slab": "The slab was cut from the bulk crystal, with 3 bilayers and an H-capped back. The lowest bilayer and its H are held. For this record DFT relaxed all but the 27 held atoms of the slab's 71 (Ge₅₄H₁₇), in a periodic cell of 12.00 by 12.00 Å at 120° (1.25 nm²) that is 27.5 Å high. The cell's sides and the held atoms' places were set beforehand, with our DFT code, another plane-wave PAW code.", "dft": "Plane-wave PAW DFT in VASP 6.6.1, with a cutoff of 500 eV, a 2×2 mesh of k-points shifted from Γ by 0.5 and 0.5 of a step, Gaussian smearing of 0.01 eV and a dipole correction. Each gas is one molecule in a box, at the same cutoff. The PAW datasets are VASP's C_GW_new, Cl_h, Ge_GW, Ge_d and H_GW, whose projectors are applied in real space on slabs. Of an element's two, the one with the d shell as valence is for its atoms in the bonds that the search named, those that leave, those bound to N, O or F before the step, and a gas's. Structures were converged on r²SCAN+rVV10's own forces, to 0.045 eV/Å unless a doubt says otherwise, by our optimiser, in which a learned potential only chooses the next point. A few later relaxations took BFGS steps instead. Each energy is then a single point from a fresh start, with its total moment held at a whole number. Where a closed shell on a slab had orbitals that polarise easily, or a narrow gap, a start with opposed moments was tried too, and a triplet if that won, if the gap was narrow or, in r²SCAN+rVV10, if one atom had filled and empty levels close together. A molecule with a small gap was tried at other total moments. Other methods began from r²SCAN+rVV10's moments, and on a slab kept an open shell's total. The lowest state is given, and that search can miss a lower one. The values in HSE06-D3(BJ), rev-vdW-DF2 and RPBE are such single points on r²SCAN+rVV10's structures, and not those methods' own minima or saddles. RPBE has no dispersion term, so can put a state that dispersion binds, as it does a large adsorbed molecule, far too high. Short launches in RPBE start each run, seed its spins, and print the charges of r²SCAN+rVV10's orbitals, which they then hold still. Their energies and forces, of which VASP can warn, aren't used. HSE06's exact exchange is on VASP's coarser grid (PRECFOCK = Fast), which by an estimate puts about 1% of such cases off by 0.02 to 0.05 eV, or over 10% of a small value.", "search": "Paths were searched with the potential PET-MAD (PET-MAD-S 1.6, learned from r²SCAN without spin), with D3(BJ) added. From 1 choice of reacting atoms it relaxed 109 poses with the bonds half made, tried to climb from 15 of them to saddles, and drove the bonds from 10 other starts, and found 25 paths, repeats included. 4 of the lowest paths were then tried in DFT. The record gives one that runs downhill from the gas if there is one, and otherwise the lowest, preferring those without side reactions. Each saddle has a negative curvature in DFT, and was followed down on both sides. A lower path, or another reaction altogether, may exist. Any barrier between the gas and the path's start wasn't searched for in DFT. Beside those counts, a second search from 32 new starts, with another learned potential, offered DFT two further paths. The lowest product was also sought by a second search, from new starts. DFT also relaxed an adsorbed form that was built from a like step's. That gave the adsorbed complex.", "clusters": "A value “on a cluster” is the slab's in HSE06-D3(BJ), plus the named method's less HSE06-D3(BJ)'s on CH9Cl4Ge4, which is cut from each structure around the reacting atoms, with H on its 9 cut bonds. A gas is its own cluster. Those runs are PySCF's, all-electron and scalar-relativistic (X2C), with density fitting and no counterpoise correction. The functionals are in x2c-TZVPPall with added diffuse functions, and the VV10 and rVV10 terms are evaluated on densities that were converged without them. Whatever the cluster leaves out, such as most of a molecule's binding by dispersion, stays the hybrid's. As a test of the cut, the change from r²SCAN+rVV10 to HSE06-D3(BJ) in the reaction energy differs by 0.01 eV between cluster and slab, or 1% of that value. In six steps of deposition, ωB97M-V's values on a cluster lay a mean 0.07 eV (6%) from its values on the whole slab in our DFT code, mostly binding more, and 0.19 eV (25%) for one adsorption.", "zero_point_terms": "They are harmonic, from the vibrations of 9 atoms at and around the reacting bonds, with all the others held. DFT's are from central differences of 0.03 Å, which soften the turning of an X–H, so that a free H₂'s or HF's reads up to about 200i cm⁻¹. "}, "known_errors": ["For five abstractions of H from silanes and germane by H or Br atoms in the gas, whose measured activation energies are 0.03 to 0.22 eV, r²SCAN+rVV10 and HSE06-D3(BJ) gave no barrier, and CCSD(T) on r²SCAN+rVV10's paths was 67% too low, so all missed our mark. These checks, and any counts of repeated searches, are from calculations in our DFT code, another code. The quickest 26 of 28 steps that were searched afresh in both codes had the same sort of outcome, though in one a search found only a part of the path. Their r²SCAN+rVV10 barriers and other energies differed by a mean 0.018 eV (under 2%), and by at most 0.05 eV but for two reaction energies (0.13 and 0.28 eV), whose searches probably found different products. The other 2 weren't compared.", "In a random 44 steps with a whole barrier, a harder search from another seed moved that by a mean 0.04 eV (3%), and lowered no highest saddle by over 0.05 eV, but in two it found only a barrier 0.3 or 0.5 eV (5 or 48%) higher. Of eight with a partial or stray path, it lowered one by 1.05 eV (75% of those barriers' mean). Of 11 with no barrier, it gave a saddle in one. ", "Energies are electronic ones, extrapolated to no smearing, with no zero-point, thermal or entropy terms and no spin–orbit coupling. They hold for this slab and coverage, and the slab's size wasn't varied for this case."], "doubts": ["Semilocal DFT spreads an unpaired electron too widely, which usually lowers a radical's barriers, and can remove them."], "reacting_bonds": {"mechanism_searched": "The reacting Ge atom takes Cl from the molecule, whose rest leaves as a radical.", "site_and_mechanism": "directly", "bonds_to_form": ["Ge46–Cl73"], "bonds_to_break": ["Cl73–C72"]}, "outcome": "One saddle was found on the path. The step's largest rise is from the path's end to the products apart.", "values": [{"quantity": "barrier", "definition": "The energy of the saddle less that of the adsorbed complex. The path itself starts 0.06 eV above the latter, and no barrier between those two was calculated.", "eV": {"r²SCAN+rVV10": 0.08, "HSE06-D3(BJ)": 0.2, "rev-vdW-DF2": 0.06, "RPBE": -0.05, "ωB97M-V on a cluster": null}, "agreement": "The slab's 3 methods with dispersion span 0.14 eV. RPBE, without dispersion, has the opposite sign to r²SCAN+rVV10.", "zero_point_term_to_add_eV": {"r²SCAN+rVV10": -0.03}}, {"quantity": "saddle's energy from the gas", "definition": "The energy of the saddle less that of the reactants apart. It's negative where the saddle lies below the gas's level.", "eV": {"r²SCAN+rVV10": -0.31, "HSE06-D3(BJ)": -0.28, "rev-vdW-DF2": -0.33, "RPBE": 0.19, "ωB97M-V on a cluster": -0.1}, "agreement": "The slab's 3 methods with dispersion agree on the sign, and span 0.05 eV, or 16% of r²SCAN+rVV10's value. RPBE, without dispersion, has the opposite sign to r²SCAN+rVV10.", "zero_point_term_to_add_eV": {"r²SCAN+rVV10": -0.02}}, {"quantity": "reverse barrier", "definition": "The energy of the saddle less that of the path's end.", "eV": {"r²SCAN+rVV10": 1.0, "HSE06-D3(BJ)": 1.07, "rev-vdW-DF2": 0.74, "RPBE": 0.8, "ωB97M-V on a cluster": 1.11}, "agreement": "The slab's 3 methods with dispersion span 0.33 eV, or 33% of r²SCAN+rVV10's value.", "zero_point_term_to_add_eV": {"r²SCAN+rVV10": -0.01}}, {"quantity": "largest rise", "definition": "Each method's own largest rise from one state to a later one, between the reactants and the products, among the states that it calculated. In r²SCAN+rVV10 it's from the path's end to the products apart.", "eV": {"r²SCAN+rVV10": 0.27, "HSE06-D3(BJ)": 0.34, "rev-vdW-DF2": 0.28, "RPBE": 0.24, "ωB97M-V on a cluster": 0.33}, "agreement": "The slab's 3 methods with dispersion span 0.07 eV, or 26% of r²SCAN+rVV10's value.", "zero_point_term_to_add_eV": {"r²SCAN+rVV10": -0.01}}, {"quantity": "adsorption energy", "definition": "The energy of the adsorbed complex less that of the reactants apart. It's negative where the gas binds, before it reacts. Only places near the reacting sites were searched.", "eV": {"r²SCAN+rVV10": -0.39, "HSE06-D3(BJ)": -0.48, "rev-vdW-DF2": -0.4, "RPBE": 0.24, "ωB97M-V on a cluster": null}, "agreement": "The slab's 3 methods with dispersion agree on the sign, and span 0.09 eV, or 23% of r²SCAN+rVV10's value. RPBE, without dispersion, has the opposite sign to r²SCAN+rVV10.", "zero_point_term_to_add_eV": {"r²SCAN+rVV10": 0.01}}, {"quantity": "reaction energy", "definition": "The energy of the products apart less that of the reactants apart. It's negative where the step releases energy. The surface after was relaxed from this path's end, and may not be in its lowest form.", "eV": {"r²SCAN+rVV10": -1.03, "HSE06-D3(BJ)": -1.02, "rev-vdW-DF2": -0.8, "RPBE": -0.81, "ωB97M-V on a cluster": -0.89}, "agreement": "The slab's 3 methods with dispersion agree on the sign, and span 0.23 eV, or 22% of r²SCAN+rVV10's value. RPBE, without dispersion, has the same sign as r²SCAN+rVV10.", "zero_point_term_to_add_eV": {"r²SCAN+rVV10": -0.02}}, {"quantity": "reaction energy before anything leaves", "definition": "The energy of the path's end less that of the reactants apart.", "eV": {"r²SCAN+rVV10": -1.3, "HSE06-D3(BJ)": -1.36, "rev-vdW-DF2": -1.07, "RPBE": -0.62, "ωB97M-V on a cluster": -1.22}, "agreement": "The slab's 3 methods with dispersion agree on the sign, and span 0.29 eV, or 22% of r²SCAN+rVV10's value. RPBE, without dispersion, has the same sign as r²SCAN+rVV10.", "zero_point_term_to_add_eV": {"r²SCAN+rVV10": -0.01}}, {"quantity": "desorption energy of what leaves", "definition": "The energy of the products apart less that of the path's end. It includes the surface's relaxation afterwards, and no barrier to it was searched for.", "eV": {"r²SCAN+rVV10": 0.27, "HSE06-D3(BJ)": 0.34, "rev-vdW-DF2": 0.28, "RPBE": -0.2, "ωB97M-V on a cluster": 0.33}, "agreement": "The slab's 3 methods with dispersion agree on the sign, and span 0.07 eV, or 26% of r²SCAN+rVV10's value. RPBE, without dispersion, has the opposite sign to r²SCAN+rVV10.", "zero_point_term_to_add_eV": {"r²SCAN+rVV10": -0.01}}], "rate_constants": {"about": "log₁₀ of rates in s⁻¹ over one saddle at one site, by harmonic transition-state theory. Each takes its method's energies, and r²SCAN+rVV10's quantum vibrations of the atoms that the zero-point terms cover, with those under 50 cm⁻¹ raised to that. The spread is that of the methods with dispersion. It isn't the whole error, since tunnelling, other paths, anharmonic motion and the other atoms' entropy are left out. None is given where a barrier is too low for the theory, or from a molecule that the method binds by under 3kT. They haven't been checked against measurements, and aren't rates of growth or etching.", "tables": [{"of": "From the gas over the saddle. It's for a free site and an ideal gas at 1 Torr, and holds while adsorbed molecules mostly desorb again. None is given where they would mostly fill the site.", "rates": [{"celsius": 25, "log10_per_second": {"r²SCAN+rVV10": null, "HSE06-D3(BJ)": null, "rev-vdW-DF2": null, "RPBE": -2.0, "ωB97M-V on a cluster": 3.0}}, {"celsius": 250, "log10_per_second": {"r²SCAN+rVV10": 4.6, "HSE06-D3(BJ)": 4.4, "rev-vdW-DF2": null, "RPBE": -0.2, "ωB97M-V on a cluster": 2.6}}, {"celsius": 600, "log10_per_second": {"r²SCAN+rVV10": 3.8, "HSE06-D3(BJ)": 3.7, "rev-vdW-DF2": 4.0, "RPBE": 1.0, "ωB97M-V on a cluster": 2.6}, "spread_in_decades": 1.4}]}, {"of": "From the adsorbed complex over the saddle. The molecule can desorb instead, so this doesn't rank gases by how readily they react. Another stretch of the step rises by more than this barrier, so the whole step can be slower.", "rates": [{"celsius": 25, "log10_per_second": {"r²SCAN+rVV10": 11.5, "HSE06-D3(BJ)": 9.5, "rev-vdW-DF2": 11.8, "RPBE": null}, "spread_in_decades": 2.3}, {"celsius": 250, "log10_per_second": {"r²SCAN+rVV10": 12.0, "HSE06-D3(BJ)": 10.8, "rev-vdW-DF2": null, "RPBE": null}}, {"celsius": 600, "log10_per_second": {"r²SCAN+rVV10": 12.3, "HSE06-D3(BJ)": 11.6, "rev-vdW-DF2": null, "RPBE": null}}]}, {"of": "Backwards from the path's end over the saddle. The molecule can desorb instead, so this doesn't rank gases by how readily they react.", "rates": [{"celsius": 25, "log10_per_second": {"r²SCAN+rVV10": -4.9, "HSE06-D3(BJ)": -6.2, "rev-vdW-DF2": -0.5, "RPBE": null, "ωB97M-V on a cluster": -6.9}, "spread_in_decades": 6.4}, {"celsius": 250, "log10_per_second": {"r²SCAN+rVV10": 2.3, "HSE06-D3(BJ)": 1.5, "rev-vdW-DF2": 4.8, "RPBE": null, "ωB97M-V on a cluster": 1.1}, "spread_in_decades": 3.7}, {"celsius": 600, "log10_per_second": {"r²SCAN+rVV10": 6.1, "HSE06-D3(BJ)": 5.6, "rev-vdW-DF2": 7.6, "RPBE": null, "ωB97M-V on a cluster": 5.4}, "spread_in_decades": 2.2}]}]}, "notes": ["A separate search over sites and conformers found no product of this equation alone that lies more than 0.05 eV below this path's.", "ωB97M-V on a cluster gave no energy for the adsorbed complex. That calculation wasn't run."], "states": {"about": "All of these are r²SCAN+rVV10's, unless a key names another method. An atom's number is its place in the cell, and a bonded neighbour is any atom within about 1.3 times the sum of the covalent radii, which at a saddle can be a mere contact. Energies count from the surface before the step, with any arriving gas far away. An imaginary wavenumber is from DFT's curvature along a direction that the optimiser's model gave, so its size is roughly a lower limit. An atom's moment is that within its Voronoi cell. A slab's gap and edges are those of the whole thin slab at its k-points, surface states and underside included, so they aren't the material's own. Those points omit Γ, so they can overstate even the slab's gap, and serve only to compare states. Where a molecule has no bound empty level, its LUMO is a state of its box. The dipole is the whole cell's, and is positive where its positive end is on top. Bader's charges are left out where their basins were doubtful, and on a slab with covalent bonds between like atoms, where their signs can mislead. Hirshfeld's are on another scale, and are usually several times smaller. ", "in_order": [{"state": "the surface before the step", "is": "a minimum", "bonded_neighbours_Å": {"Ge46": "Ge39 2.44, Ge40 2.44, Ge37 2.44"}, "hirshfeld_charges_e": {"Ge46": 0.01}, "moments_muB": {"cell": 1.0, "Ge46": 0.6}, "gap_eV": {"r²SCAN+rVV10": 0.54, "HSE06-D3(BJ)": 0.88}, "band_edges_from_the_vacuum_eV": {"r²SCAN+rVV10": {"highest_filled": -4.71, "lowest_empty": -4.17}, "HSE06-D3(BJ)": {"highest_filled": -4.88, "lowest_empty": -4.0}}, "dipole_e_Å": -0.03}, {"state": "the arriving gas", "is": "a molecule of CCl₄", "lengths_Å": {"Cl73–C72": 1.77}, "bonded_neighbours_Å": {"C72": "Cl76 1.77, Cl75 1.77, Cl73 1.77, Cl74 1.77", "Cl73": "C72 1.77"}, "hirshfeld_charges_e": {"C72": 0.11, "Cl73": -0.03}, "homo_lumo_gap_eV": {"r²SCAN+rVV10": 5.34, "HSE06-D3(BJ)": 6.58}}, {"state": "the adsorbed complex", "is": "a minimum off the path, the lowest that was found with the gas whole, which may lie at another site", "energy_eV": -0.39, "lengths_Å": {"Cl73–C72": 1.78, "Cl73–Ge46": 3.64, "Cl74–Ge46": 3.64}, "bonded_neighbours_Å": {"Ge46": "Ge39 2.43, Ge40 2.43, Ge37 2.44", "C72": "Cl76 1.77, Cl75 1.78, Cl73 1.78, Cl74 1.78", "Cl73": "C72 1.78", "Cl74": "C72 1.78"}, "hirshfeld_charges_e": {"Ge46": -0.01, "C72": 0.11, "Cl73": 0.01, "Cl74": 0.01}, "moments_muB": {"cell": 1.0, "Ge46": 0.56}, "gap_eV": {"r²SCAN+rVV10": 0.71, "HSE06-D3(BJ)": 1.06}, "dipole_e_Å": 0.02}, {"state": "the path's start", "is": "a minimum", "energy_eV": -0.32, "lengths_Å": {"Ge46–Cl73": 3.22, "Cl73–C72": 1.8}}, {"state": "the saddle", "is": "a saddle", "energy_eV": -0.31, "lengths_Å": {"Ge46–Cl73": 2.75, "Cl73–C72": 1.92}, "angles_deg": {"C72–Cl73–Ge46": 167}, "bonded_neighbours_Å": {"Ge46": "Ge39 2.43, Ge37 2.43, Ge40 2.44, Cl73 2.75", "C72": "Cl76 1.76, Cl75 1.76, Cl74 1.76, Cl73 1.92", "Cl73": "C72 1.92, Ge46 2.75"}, "hirshfeld_charges_e": {"Ge46": 0.03, "C72": 0.09, "Cl73": -0.06}, "moments_muB": {"cell": 1.0, "Ge46": 0.42, "C72": 0.15}, "gap_eV": {"r²SCAN+rVV10": 0.53, "HSE06-D3(BJ)": 0.88}, "dipole_e_Å": -0.13}, {"state": "the path's end", "is": "a minimum", "energy_eV": -1.3, "lengths_Å": {"Ge46–Cl73": 2.2, "Cl73–C72": 3.63}, "bonded_neighbours_Å": {"Ge46": "Cl73 2.20, Ge40 2.44, Ge39 2.44, Ge37 2.44", "C72": "Cl76 1.71, Cl75 1.71, Cl74 1.71", "Cl73": "Ge46 2.20"}, "hirshfeld_charges_e": {"Ge46": 0.1, "C72": 0.03, "Cl73": -0.16}, "moments_muB": {"cell": 1.0, "C72": 0.67, "Cl76": 0.11, "Cl75": 0.11}, "gap_eV": {"r²SCAN+rVV10": 1.48, "HSE06-D3(BJ)": 1.82}, "dipole_e_Å": -0.17}, {"state": "the surface after the step", "is": "a minimum", "lengths_Å": {"Ge46–Cl73": 2.2}, "bonded_neighbours_Å": {"Ge46": "Cl73 2.20, Ge39 2.44, Ge40 2.44, Ge37 2.44", "Cl73": "Ge46 2.20"}, "hirshfeld_charges_e": {"Ge46": 0.1, "Cl73": -0.16}, "gap_eV": {"r²SCAN+rVV10": 1.49, "HSE06-D3(BJ)": 1.82}, "band_edges_from_the_vacuum_eV": {"r²SCAN+rVV10": {"highest_filled": -4.99, "lowest_empty": -3.5}, "HSE06-D3(BJ)": {"highest_filled": -5.18, "lowest_empty": -3.36}}, "dipole_e_Å": -0.21}, {"state": "the leaving gas", "is": "a molecule of CCl₃", "bonded_neighbours_Å": {"C72": "Cl76 1.71, Cl75 1.71, Cl74 1.71"}, "hirshfeld_charges_e": {"C72": 0.02}, "moments_muB": {"molecule": 1.0, "C72": 0.68, "Cl74": 0.11, "Cl75": 0.11, "Cl76": 0.11}, "homo_lumo_gap_eV": {"r²SCAN+rVV10": 2.53, "HSE06-D3(BJ)": 3.22}}]}, "structures": {"about": "Positions in Å of the reacting groups and the atoms that hold them, with the vacuum along +z. The minima and saddles are r²SCAN+rVV10's. The slab is periodic in its plane, so two bonded atoms may be printed a cell apart.", "the path's start": "Ge37 2.00 8.08 14.08; Ge39 4.00 4.61 14.07; Ge40 6.01 8.09 14.06; Ge46 4.01 6.93 14.83; C72 1.48 6.75 19.11; Cl73 2.66 6.80 17.76; Cl74 0.45 5.31 18.92; Cl75 0.48 8.21 19.05; Cl76 2.34 6.67 20.65", "the saddle": "Ge37 1.99 8.08 14.05; Ge39 4.00 4.60 14.05; Ge40 6.02 8.09 14.07; Ge46 4.00 6.92 14.78; C72 2.10 6.60 18.99; Cl73 3.10 6.73 17.37; Cl74 1.05 5.20 18.87; Cl75 1.15 8.07 19.15; Cl76 3.22 6.43 20.33", "the path's end": "Ge37 1.98 8.09 14.05; Ge39 4.00 4.59 14.04; Ge40 6.03 8.10 14.05; Ge46 4.01 6.93 14.75; C72 1.26 5.33 18.67; Cl73 4.03 6.92 16.95; Cl74 -0.16 4.48 18.26; Cl75 1.07 6.93 19.24; Cl76 2.54 4.42 19.33"}, "run_times": ["search for the step's paths with the learned potential PET-MAD and D3(BJ) (76 atoms): 956 s on 16 vCPUs (Intel Xeon).", "starts for a second search with the learned potential PET-MAD and D3(BJ) (76 atoms): 181 s on 8 vCPUs (AMD EPYC).", "searches for saddles and their ends with a learned potential, and not DFT (76 atoms): 33 s on one shared H100.", "single points on a second search's paths with the learned potential PET-MAD and D3(BJ) (76 atoms): 95 s on 4 vCPUs (AMD EPYC).", "search for the lowest product with the learned potential PET-MAD and D3(BJ) (76 atoms): 90 s on 16 vCPUs (AMD EPYC).", "first guesses at the step's saddles with the learned potential PET-MAD and D3(BJ) (76 atoms): 173 s on 16 vCPUs (AMD EPYC).", "relaxations with a learned potential, and not DFT (72 atoms): 12 s on one shared H100.", "checks of the proposed structures with the learned potential PET-MAD and D3(BJ) (76 atoms): 34 s on 8 vCPUs (AMD EPYC).", "single points of a molecule or a capped cluster in HSE06-D3(BJ), ωB97M-V, r²SCAN+rVV10, in a triple-zeta basis, in PySCF, 4 runs (4 to 14 atoms): 44 to 198 s each on 8 vCPUs (AMD EPYC, Intel Xeon).", "single points of a molecule or a capped cluster in HSE06-D3(BJ), ωB97M-V, r²SCAN+rVV10, in a triple-zeta basis, in PySCF, 2 runs (18 atoms): 488 s each on 16 vCPUs (AMD EPYC, Intel Xeon)."]}